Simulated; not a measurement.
{"formula": "Mn2PtTe6", "space_group": "P-31m", "property": "band gap", "method": {"name": "HSE06, without phonons or spin–orbit coupling", "program": "dft", "known_error": "In our tests HSE06 left no gap in two magnets that are measured to have one of about 1 eV or more."}, "notes": ["The calculation keeps the crystal's symmetry, so it could miss a gap that needs orbitals or charges to order, or atoms to pair.", "The remaining notes are on the crystal's structure and ground state.", "r²SCAN+rVV10 can give a metal moments that are too large, or that the real one lacks, and can choose the wrong order."], "values": {"band_gap_eV": 0.0}, "structure": {"cell": {"a": 6.888, "c": 5.726}, "sites": [["Mn", "2c", "1/3", "2/3", 0], ["Pt", "1a", 0, 0, 0], ["Te", "6k", 0.3302, 0, 0.2535]], "relaxed_in": "r²SCAN+rVV10", "starting_structure": "a calculated one from the Alexandria database"}, "ground_state": {"method": "r²SCAN+rVV10", "program": "dft", "energy_above_hull_meV_per_atom": 28, "band_gap_eV": 0.0, "band_gap_with_spin_orbit_eV": 0.0, "magnetic_order": "ferromagnetic"}, "notes_on_the_results": {"notes": ["Neither spin has a gap at the Fermi level in HSE06."]}, "run_times": {"this_property": ["HSE06 single point with band energies, 2 runs (9 atoms, 80 k-points, bands at 10 k-points, spin-polarised): 76 to 94 s each on 16 vCPUs (AMD EPYC).", "PBEsol+U single point, 2 runs (9 atoms, 12 k-points, spin-polarised): 7 s each on 4 vCPUs (AMD EPYC).", "PBEsol+U search for the lowest filling of the orbitals (9 atoms, 12 k-points, spin-polarised, light settings): 6 s on 4 vCPUs (AMD EPYC).", "Together these used 47 vCPU-minutes."]}}